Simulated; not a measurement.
{"formula": "KCaCrBr6", "space_group": "P-31c", "property": "Bader charges", "method": {"name": "r²SCAN+U+rVV10 (U = 1 eV on Cr), with Bader's analysis of the density", "program": "our DFT code", "known_error": "In our tests on over 100 crystals, our DFT code's and VASP's mean charges of an element differed by 0.01 e in the median, and by about 0.3 e at most, in perchlorates, where our DFT code's match a calculation with all the electrons."}, "notes": ["A Bader charge is not an oxidation state: in a salt it's usually smaller, and in an alloy it also counts how the atoms share the space.", "Our own script averages the atoms' charges, and gives any maximum of the density on a bond between two like atoms of a non-metal or metalloid to those atoms.", "The remaining notes are on the crystal's structure and ground state.", "In our tests on five chlorides and bromides, the gap in r²SCAN with a U was up to 1.5 eV too narrow.", "r²SCAN+U+rVV10 can choose the wrong magnetic order, or give one to a crystal that really has none."], "caution": "The crystal's structure or ground state is in some doubt; see the notes after the results.", "values": {"mean_charges_e": {"K": 0.85, "Ca": 1.56, "Cr": 1.52, "Br": -0.66}, "mean_basin_volumes_Å3": {"K": 21.8, "Ca": 13.8, "Cr": 10.3, "Br": 40.1}}, "structure": {"cell": {"a": 7.069, "c": 13.446}, "sites": [["K", "2b", 0, 0, 0], ["Ca", "2c", "1/3", "2/3", 0.25], ["Cr", "2d", "2/3", "1/3", 0.25], ["Br", "12i", 0.0368, 0.3859, 0.6388]], "relaxed_in": "r²SCAN+U+rVV10 (U = 1 eV on Cr)", "starting_structure": "a calculated one from the Alexandria database"}, "ground_state": {"method": "r²SCAN+U+rVV10", "program": "our DFT code", "energy_above_hull_meV_per_atom": 46, "magnetic_order": "ferromagnetic", "kind_of_order_is_decided_in_this_method": false}, "notes_on_the_results": {"notes": ["The remaining notes are on the crystal's structure and ground state.", "The magnetic order is undecided, since the lowest states are too close to rank with confidence. The spins lie 7.1 Å or more apart and hardly couple, so they would be paramagnetic at all but the lowest temperatures."]}, "run_times": {"this_property": ["Our DFT code, r²SCAN+U+rVV10 single point with Bader charges (18 atoms, 96 k-points, spin-polarised): 74 s on 16 vCPUs (Intel Xeon)."]}}